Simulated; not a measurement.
{"formula": "MnSnO(PO4)", "space_group": "P-1", "property": "electric field gradients and quadrupole couplings", "method": {"name": "r²SCAN+U (U = 1.7 eV on Mn)", "program": "dft", "known_error": "In our tests on 74 crystals, none a known magnet or with a U, 83 quadrupole couplings lay typically 10% from the measured ones, but small ones can be far off, and in four salts with nearly degenerate d orbitals Fe's Mössbauer splittings were mostly 1.6 to 3 times too large."}, "notes": ["The gradients are for atoms at rest. Vzz is the tensor's principal value of largest size. A coupling is the size of eQVzz/h, for the isotope's tabulated quadrupole moment Q (Stone, IAEA, INDC(NDS)-0833, 2021). A site's number counts its element's sites in the structure's order.", "Spin–orbit coupling is left out, which can move the gradients at and beside Sn. In our tests it moved some heavy elements' by next to nothing, and Bi's in Bi₂Se₃ by over half.", "The gradients are those of the magnetic state, whose order, uneven filling of the orbitals or slight distortion can give a site a gradient or an asymmetry that the structure's symmetry forbids. Where it makes a site's atoms differ, the largest is given. An NQR line leaves out the hyperfine field of that order, which would split it.", "The remaining notes are on the crystal's structure and ground state.", "In our tests on oxides of divalent Mn or Ni, the gap in r²SCAN with a U was mostly too narrow, by up to 1.8 eV.", "r²SCAN+U can choose the wrong magnetic order, or give one to a crystal that really has none."], "caution": "Some of these results are doubtful; see the notes after them.", "values": {"sites": {"Mn": {"Vzz_1e21_V_per_m2": 2.65, "asymmetry": 0.9, "Vzz_axis": "at 89° to its shortest bond (to O)", "isotope": "55Mn", "quadrupole_coupling_size_MHz": 21.1, "highest_NQR_line_MHz": 5.67}, "Sn": {"Vzz_1e21_V_per_m2": -18.5, "asymmetry": 0.7}, "P": {"Vzz_1e21_V_per_m2": -1.95, "asymmetry": 0.91}, "O1": {"Vzz_1e21_V_per_m2": 8.82, "asymmetry": 0.62, "isotope": "17O", "quadrupole_coupling_size_MHz": 5.46, "highest_NQR_line_MHz": 1.54}, "O2": {"Vzz_1e21_V_per_m2": 8.43, "asymmetry": 0.25, "isotope": "17O", "quadrupole_coupling_size_MHz": 5.22, "highest_NQR_line_MHz": 1.55}, "O3": {"Vzz_1e21_V_per_m2": 7.14, "asymmetry": 0.66, "isotope": "17O", "quadrupole_coupling_size_MHz": 4.42, "highest_NQR_line_MHz": 1.24}, "O4": {"Vzz_1e21_V_per_m2": 9.08, "asymmetry": 0.58, "isotope": "17O", "quadrupole_coupling_size_MHz": 5.62, "highest_NQR_line_MHz": 1.6}, "O5": {"Vzz_1e21_V_per_m2": 9.83, "asymmetry": 0.46, "isotope": "17O", "quadrupole_coupling_size_MHz": 6.08, "highest_NQR_line_MHz": 1.76}}}, "structure": {"cell": {"a": 5.248, "b": 6.229, "c": 6.494, "alpha": 104.55, "beta": 110.14, "gamma": 97.89}, "sites": [["Mn", "2i", 0.1648, 0.1134, 0.2923], ["Sn", "2i", 0.4167, 0.7231, 0.9727], ["P", "2i", 0.1729, 0.6658, 0.3869], ["O", "2i", 0.0451, 0.4196, 0.2131], ["O", "2i", 0.0601, 0.2295, 0.5838], ["O", "2i", 0.2485, 0.0152, 0.9561], ["O", "2i", 0.335, 0.8091, 0.2846], ["O", "2i", 0.3975, 0.6726, 0.6189]], "relaxed_in": "r²SCAN+U (U = 1.7 eV on Mn)", "starting_structure": "a calculated one from the Open Quantum Materials Database"}, "ground_state": {"method": "r²SCAN+U", "program": "dft", "energy_above_hull_meV_per_atom": 56, "magnetic_order": "antiferromagnetic"}, "notes_on_the_results": {"notes": ["By Löwdin's projections, Mn's d orbitals hold 5.21 electrons, and dxy + dx²−y² − (dxz + dyz)/2 − dz² is +0.01, with z along the axis of Vzz. These counts move charge from anions to cations, so they compare only between sites with like neighbours, and to about 0.03 electron. A positive imbalance makes Vzz more positive, but uneven p orbitals, which aren't counted, often outweigh it.", "Where the asymmetry is near 1, Vzz's sign and axis say little."]}, "run_times": {"this_property": ["r²SCAN+U single point with electric field gradients (32 atoms, 120 k-points, spin-polarised): 37 s on 16 vCPUs (AMD EPYC).", "r²SCAN+U single point (32 atoms, 120 k-points, spin-polarised): 51 s on 16 vCPUs (AMD EPYC).", "Together these used 23 vCPU-minutes."]}}